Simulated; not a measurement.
{"step": "HCOOH* → CHOH* + O*", "covered_by": "PF3*, 3 in the cell, or 3.0 a nm²", "face": "Rh(111)", "about": "Part of a network of reactions for the thermal atomic layer deposition of Rh on itself. The slab was cut from the crystal at rev-vdW-DF2's lattice (a = 3.811 Å), and is 6.6 Å thick, with its lowest 50% of atoms held. In rev-vdW-DF2's tests of this slab with Cl, CO and an adatom, a finer k-mesh than the energies' moved an energy of adsorption by up to 0.01 eV (0.6%), a wider cell (where the site was the same) by 0.04 eV (2.1%), and more held layers by 0.06 eV (3.0%), where the percentages are of those energies' mean size. The clean slab has no moment in rev-vdW-DF2, but r²SCAN+rVV10 has a magnetic state that is 3 meV an atom lower, which isn't used.", "method": "Plane-wave PAW DFT in our DFT code. rev-vdW-DF2 made the structures and vibrations, from starts that learned potentials proposed, and r²SCAN+rVV10, optB88-vdW and RPBE are single points on those structures. optB88-vdW is close kin to rev-vdW-DF2, so their agreement shows little. RPBE has no dispersion, so it binds large fragments too weakly, to the slab and to each other. A star marks what is adsorbed. Energies are electronic, with no zero-point energy unless they say so. PET-MAD ran with D3 dispersion. The slab is Rh64, with its lowest 32 atoms held, in a cell of 1.01 nm² by 22.5 Å, with a dipole correction. Its k-mesh is 2×2 shifted for structures and 3×3 shifted for energies, which are extrapolated from a Gaussian smearing of 0.2 eV. Each energy had a search for lower electronic states. rev-vdW-DF2's also tested for a magnet, and the other methods have spin only where it found one. In a bond or a structure the slab's atoms are marked (s) and the layer's (l), and z is from the slab's highest atom under the layer alone. Atoms count as bonded within 1.22 times the sum of their covalent radii plus 0.1 Å, and hollows of different stacking aren't told apart. Wavenumbers are with the slab held still, so by the reduced mass the stretch of a bond to one of its atoms is too low, by up to about half where that atom is much the lighter. The layer is held still too, so the stretch of a heavy atom's bond to one of its light atoms can be several times too low. The layer's copies are spectators, and whatever the equation names is added to them. Every structure has that same count, which stay whole on the slab but are arranged anew, and its energy is taken against the layer alone, as its own search arranged it, which needn't be the lowest way. What is added can squeeze the spectators into the rest of a small cell, which can cost more than on a wide face at this coverage. Only a metal atom that is added, bare or in a complex, may bond to spectators, and not if one of its ligands is their like. Any other bond to one counts as another species, and so as another step. Whether such a layer would form, or last at a process's temperature, isn't tested here. Each reactant and product is at its lowest found, in a cell of its own with the whole layer.", "the_layer_alone_in_rev-vdW-DF2": {"copies_by_their_bonds": {"P to 1 Rh": 3}}, "search": "The learned potential PET-MAD began 18 scans and 40 guesses with the bonds half made, tried tops in 64 further arrangements of the spectators, and refined the lowest. DFT tried 3 of its lowest paths, and a lower one may exist. Moves between sites, of the spectators too, are taken to be faster than the step.", "known_errors": ["Against 15 barriers of small molecules on Ru, Rh, Ir and NiAl, derived from measurements (three are those of functionals that match molecular beams, one of them RPBE), the mean absolute error was 0.41 eV (46% of the mean size) in rev-vdW-DF2, 0.50 (55%) in r²SCAN+rVV10, 0.35 (39%) in optB88-vdW and 0.16 (18%) in RPBE. On average rev-vdW-DF2 put the 7 from the gas 0.56 eV (77%) too low, the 5 splittings on the surface 0.29 eV (31%) too low and the 3 recombinations 0.28 eV (22%) too high. In rev-vdW-DF2, 29 differences between them of over 0.2 eV (0.87 on average) were 58% off, and 86% had the right sign. So rev-vdW-DF2 missed our pass mark (0.2 eV and 25%, with differences under 50% off and 85% right in sign). RPBE met it. Trends between faces are barely tested. No measured case had a halogen, a precursor or a large ligand, or was on Mo or a silicide.", "That check is of clean faces. Among spectators only two values were checked, water's binding among O on Ru and CO's barrier to burning among O on Rh (with 0.44 of a layer, against the measured 0.5), and the mean absolute error was 0.18 eV (20% of the mean size) in rev-vdW-DF2, 0.33 (37%) in r²SCAN+rVV10, 0.18 (21%) in optB88-vdW and 0.27 (30%) in RPBE. These are too few for a pass.", "A lower arrangement may exist. A fragment that is no step's reactant has seldom had such a start.", "Of 161 random states and tops on covered faces, a search twice as long from another seed found one lower by over 0.1 eV for 29 (18%), by 1.12 eV at most, and only a higher one for 25. It found one for 1 of the 2 that had none.", "In 14 random cases with no spin in the narrower cells, VASP's r²SCAN+rVV10 gave the saddles' heights over their two ends within 0.008 eV of this program's on average (1.0% of their mean size), and 0.04 eV at worst."], "outcome": "The top is a saddle that was converged on DFT's forces, with a negative curvature along its mode. DFT relaxations from its two sides gave the structures before and after it. Those could stop at 0.05 eV/Å, so either may be a shelf and no true minimum.", "top_above_the_reactants_eV": {"covered": {"rev-vdW-DF2": 1.03, "r²SCAN+rVV10": 1.04, "optB88-vdW": 1.05, "RPBE": 1.29, "range": "0.26 eV, 24% of their mean size (0.02 eV without RPBE)"}}, "top_above_the_free_molecule_eV": {"covered": {"rev-vdW-DF2": 0.22, "r²SCAN+rVV10": 0.02, "optB88-vdW": 0.17, "RPBE": 1.27, "range": "1.25 eV, 298% of their mean size (0.20 eV without RPBE)", "signs": "too near zero to tell"}, "clean": {"rev-vdW-DF2": 0.29, "r²SCAN+rVV10": 0.11, "optB88-vdW": 0.27, "RPBE": 1.21}}, "top_above_the_products_eV": {"covered": {"rev-vdW-DF2": 0.78, "r²SCAN+rVV10": 0.85, "optB88-vdW": 0.74, "RPBE": 0.75, "range": "0.11 eV, 14% of their mean size (0.11 eV without RPBE)"}, "clean": {"rev-vdW-DF2": 0.84, "r²SCAN+rVV10": 0.92, "optB88-vdW": 0.81, "RPBE": 0.82}}, "reaction_energy_eV": {"covered": {"rev-vdW-DF2": 0.25, "r²SCAN+rVV10": 0.19, "optB88-vdW": 0.31, "RPBE": 0.54, "range": "0.35 eV, 109% of their mean size (0.12 eV without RPBE)", "signs": "agree"}}, "rise_of_the_top_from_the_clean_face_eV": {"rev-vdW-DF2": -0.07, "r²SCAN+rVV10": -0.08, "optB88-vdW": -0.1, "RPBE": 0.06, "range": "0.16 eV, of values near zero (0.03 eV without RPBE)", "signs": "differ, but only by RPBE's"}, "rates": {"about": "By transition-state theory, at kT/h over the highest in free energy of the top and the two sides, with no tunnelling, diffusion or count of equivalent paths. Where two fragments meet, a constant is per site, and is to be multiplied by both coverages. The adsorbate's atoms vibrate harmonically on a rigid slab, with imaginary modes and those under 50 cm⁻¹ raised to that, which understates the entropy of what is loosely bound. They leave out the layer's own vibrations and the entropy of its arrangements.", "°C": [200, 300, 400], "forward": {"rev-vdW-DF2_zero_point_change_to_the_top_eV": -0.05, "rev-vdW-DF2_prefactor_over_the_top_at_300_°C_per_s": "9.0e+11", "log10_rate_constant_per_s": {"rev-vdW-DF2": [1.4, 3.3, 4.6], "r²SCAN+rVV10": [1.3, 3.2, 4.5], "optB88-vdW": [1.2, 3.1, 4.4], "RPBE": [-1.4, 1.0, 2.7], "range": [2.8, 2.3, 1.9], "range_without_RPBE": [0.2, 0.2, 0.2]}}, "backward": {"rev-vdW-DF2_zero_point_change_to_the_top_eV": 0.01, "rev-vdW-DF2_prefactor_over_the_top_at_300_°C_per_s": "5.4e+12", "log10_rate_constant_per_s": {"rev-vdW-DF2": [4.2, 5.7, 6.8], "r²SCAN+rVV10": [3.5, 5.1, 6.2], "optB88-vdW": [4.7, 6.1, 7.1], "RPBE": [4.6, 6.0, 7.0], "range": [1.2, 1.0, 0.9], "range_without_RPBE": [1.2, 1.0, 0.9]}}, "from_the_gas": {"about": "Of an ideal gas that is trapped at every collision, and then either leaves or takes this step, on 15 sites a nm². It assumes a free way to where the path begins, which may be a ready hole in the layer, so the real chance may be orders of magnitude lower.", "collisions_per_site_and_s_at_10_Pa": [12000.0, 11000.0, 10000.0], "log10_chance_per_collision_if_the_way_in_is_free": {"rev-vdW-DF2": [-7.0, -6.5, -6.1], "r²SCAN+rVV10": [-4.9, -4.7, -4.6], "optB88-vdW": [-6.4, -6.0, -5.7], "RPBE": [-18.1, -15.7, -13.9], "range": [13.2, 11.0, 9.3], "range_without_RPBE": [2.1, 1.8, 1.5]}}}, "in_rev-vdW-DF2": {"apart": {"HCOOH*": "O to 1 Rh", "CHOH*": "C to 2 Rh", "O*": "O to 3 Rh"}, "along_the_path": {"before": {"eV_against_the_top_on_the_structures_mesh": -0.66, "parting_O1–C2_Å": 1.37, "bonded": "O to 2 Rh; C to 1 Rh"}, "top": {"eV_against_the_top_on_the_structures_mesh": 0.0, "parting_O1–C2_Å": 2.0, "bonded": "O to 2 Rh; C to 1 Rh"}, "after": {"eV_against_the_top_on_the_structures_mesh": -0.78, "parting_O1–C2_Å": 3.17, "bonded": "O to 3 Rh; C to 1 Rh"}}, "at_the_top": {"bonds_to_the_slab_Å": {"O1–Rh(s)": [2.0, 2.0], "C2–Rh(s)": [1.96]}, "own_bonds_Å": {"C2–H3": 1.1, "C2–O4": 1.32, "O4–H5": 0.99}, "bader_charge_e": -0.5, "bader_charges_e": {"O1": -0.74, "C2": 0.66, "H3": 0.09, "O4": -1.07, "H5": 0.56}, "work_function_eV": {"the_layer_alone": 5.61, "with_it": 5.56}, "wavenumbers_cm-1": "371i 96 125 244 283 372 474 519 580 943 1131 1247 1331 3006 3344", "to_the_nearest_spectators_Å": ["H5–F(l) 2.38", "O1–P(l) 3.65", "O1–P(l) 3.69"], "structure_Å": "O1 0.00 0.00 1.36; C2 -0.02 1.94 1.86; H3 -0.97 1.79 2.40; O4 0.97 2.11 2.71; H5 1.80 2.34 2.23; Rh(s) -1.33 0.10 -0.12; Rh(s) 1.35 0.11 -0.11; Rh(s) 0.01 2.47 -0.03; F(l) 4.04 2.79 2.91; P(l) 2.78 -2.23 2.14; P(l) -2.75 -2.34 2.14"}}, "doubts": ["The barrier to getting through the layer from the gas has no estimate here, and may be what limits this step.", "Some of these results are doubtful; see the notes after them."], "notes_on_the_results": {"doubts": ["In rev-vdW-DF2 1 of 5 starts of CHOH* didn't stay as they were. The lowest of those became COH* + H*, 0.96 eV below the given state, which may be short-lived."]}, "run_times": ["a search for a fragment's layers with the learned potential PET-MAD (96 atoms): 1,648 s on 16 vCPUs (AMD EPYC).", "anneals by molecular dynamics, and relaxations with a learned potential, and not DFT (76 atoms): 96 s on one shared H100.", "relaxations with a learned potential, and not DFT (76 atoms): 1 s on one shared H100.", "rev-vdW-DF2 relaxation of a slab in our DFT code, 4 runs (76 atoms): 60 to 144 s each on 16 vCPUs (AMD EPYC).", "rev-vdW-DF2 single point on a slab in our DFT code, with a search for lower electronic states, 3 runs (76 to 81 atoms): 48 to 726 s each on 16 vCPUs (AMD EPYC, Intel Xeon).", "a search for a fragment's poses with the learned potential PET-MAD (69 atoms): 564 s on 16 vCPUs (AMD EPYC).", "a search for a step's saddles with the learned potential PET-MAD, 2 runs (69 to 81 atoms): 358 to 1,933 s each on 16 vCPUs (AMD EPYC, Intel Xeon).", "a search for a fragment's poses among spectators with the learned potential PET-MAD (81 atoms): 436 s on 16 vCPUs (Intel Xeon).", "rev-vdW-DF2 search for a saddle and its ends in our DFT code, with the learned potential PET-MAD choosing the steps (81 atoms): 1,141 s on 16 vCPUs (AMD EPYC).", "r²SCAN+rVV10 single point on a slab in our DFT code, with a search for lower electronic states, 2 runs (76 to 81 atoms): 117 to 122 s each on 16 vCPUs (AMD EPYC).", "optB88-vdW single point on a slab in our DFT code, with a search for lower electronic states, 2 runs (76 to 81 atoms): 39 to 191 s each on 16 vCPUs (AMD EPYC, Intel Xeon).", "RPBE single point on a slab in our DFT code, with a search for lower electronic states, 2 runs (76 to 81 atoms): 40 to 44 s each on 16 vCPUs (AMD EPYC).", "rev-vdW-DF2 force constants of an adsorbate by finite differences in our DFT code (81 atoms): 523 s on 16 vCPUs (Intel Xeon)."]}